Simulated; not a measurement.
{"material": "amorphous Ho₀.₇Si₀.₃O₁.₄₁N₀.₁₆ on Ge", "family": "amorphous insulators on silicon, germanium and other cubic channels", "design": {"channel": "Ge", "host": "Ho", "guest": "Si", "share": 0.3, "nitrogen": 0.1}, "what": "one periodic stack of amorphous Ho₀.₇Si₀.₃O₁.₄₁N₀.₁₆ and Ge(001), with two interfaces", "formula": "Ho35Ge88N9O85Si15", "method": "A stack is periodic, with two abrupt interfaces on Ge(001), and has no native oxide, interlayer, hydrogen or fixed charge. The insulator has just enough extra anions to take the electrons of the faces' cut bonds. The insulator was melted and quenched between the faces by the learned potential PET-MAD, with every mass set to 25 u, under restraints that keep the channel whole, its back bonds free of anions, the anions apart and the film unpolarised. Then r²SCAN relaxed it for up to about eight steps at one k-point, with the channel's inner planes held, and lined up the two sides by the potentials at their atoms. The insulator's edges are medians over 6 cells of the glass alone, which PET-MAD quenched and r²SCAN relaxed. They are from PBE0 with 1/ε∞ of exact exchange, in one snapshot of PET-MAD's zero-point and 300 K vibrations. The channel's edges are HSE06's at r²SCAN's lattice, with the valence edge raised as spin–orbit coupling raises r²SCAN's. The code is our DFT code, but for the channel's lattice and spin–orbit shift and the glass's ε∞, which are VASP's.", "check_against_measurements": {"summary": "This method failed its check, against internal photoemission from one group on 12 channels and photoemission from seven groups on silicon. Between channels, a change in the insulator's conduction edge over the channel's valence edge was 0.68 eV off (root mean square), where 0.5 was allowed and predicting no change gives 0.70. A change of insulator was 0.69 eV off for electrons, against 0.64, and 0.87 for holes, against 0.92. Without silica, both were about twice as far off as predicting no change. Against internal photoemission, the conduction edges of insulators other than silica lay 0.5 eV too low on silicon, on average, and 0.5 eV too high on germanium. Barriers for holes were 0.7 eV too high on average, and Al₂O₃'s and HfO₂'s on silicon 0.9 to 2.3 eV too high. Nine of the alloy channels weren't compared, SiGe among them. The channel's gap, which the barrier for electrons subtracts, is unchecked, as are the density, the permittivity and the bonds.", "properties": {}}, "known_limit": "Where our DFT code holds a lanthanide's 4f shell in the core, it uses pslibrary's PAW files with an added f projector. That projector was set by agreement with VASP, so a repeat in VASP isn't wholly independent.", "caveats": ["The potential feels no long-range field, and it sets where the ions near the interface end up, and so the interface's dipole. Melting eight pairs again in r²SCAN moved their mean barriers by up to 0.7 eV, and the standard errors leave that out.", "A stack has a gap if r²SCAN gives it over 0.3 eV at its one k-point. The others are averaged in, and the mean is unsound if they are the majority.", "The learned potential treated Ho as Y. DFT has Ho with its 4f shell in the core, so the edges leave out any 4f levels.", "By our own rule, a cell is partly crystallised if its cations' strongest Bragg peak is over half a perfect crystal's. Glassy ones have 0.15 to 0.4 of it, and some lie between.", "The hybrid's gaps of these glasses can miss those of real films by about 2 eV either way. Silica's is 9.9 eV against a measured 8.9 (Afanas'ev and Stesmans, 2000)."], "this_stack": {"electron_barrier_ev": 2.507, "hole_barrier_ev": 2.467, "r2scan_gap_at_one_k_point_ev": 0.548}, "mean_of_all_stacks": {"electron_barrier_ev": 2.569, "hole_barrier_ev": 2.404, "percent_with_a_gap": 90.0}, "partly_crystallised": false, "strongest_bragg_peak_of_the_cations": 0.248, "mean_atom_of_the_channel_faces": {"bonds_to_insulator_anions": 2.0, "bonds_to_insulator_cations": 0.0, "bonds_along_the_face": 0.0, "share_with_under_four_bonds": 0.0}, "largest_force_left_ev_angstrom": 0.043, "quench_ps": 13.8, "structure_from_learned_potential": {"lattice_angstrom": [[11.361, 0.0, 0.0], [0.0, 11.361, 0.0], [0.0, 0.0, 32.576]], "sites_fractional": [["Ge", 0.0398, 0.0148, 0.4353], ["Ge", 0.2242, 0.2247, 0.4428], ["Ge", 0.0128, 0.5226, 0.4406], ["Ge", 0.2555, 0.7181, 0.4457], ["Ge", 0.5075, 0.0233, 0.4406], ["Ge", 0.7295, 0.2211, 0.4388], ["Ge", 0.5504, 0.5151, 0.4457], ["Ge", 0.7359, 0.7375, 0.4456], ["Ge", 0.1214, 0.3728, 0.3981], ["Ge", 0.3737, 0.1351, 0.3946], ["Ge", 0.1457, 0.8664, 0.3957], ["Ge", 0.3898, 0.6113, 0.3994], ["Ge", 0.6308, 0.3721, 0.3946], ["Ge", 0.8811, 0.1181, 0.3957], ["Ge", 0.6219, 0.8737, 0.3986], ["Ge", 0.8792, 0.64, 0.3962], ["Ge", 0.9973, 0.2512, 0.3512], ["Ge", 0.2575, 0.0007, 0.3505], ["Ge", 0.0069, 0.7552, 0.3506], ["Ge", 0.2531, 0.4961, 0.353], ["Ge", 0.5013, 0.2541, 0.3499], ["Ge", 0.7501, 0.996, 0.3519], ["Ge", 0.4991, 0.7486, 0.3524], ["Ge", 0.7559, 0.5031, 0.3517], ["Ge", 0.125, 0.125, 0.3052], ["Ge", 0.375, 0.375, 0.3052], ["Ge", 0.125, 0.625, 0.3052], ["Ge", 0.375, 0.875, 0.3052], ["Ge", 0.625, 0.125, 0.3052], ["Ge", 0.875, 0.375, 0.3052], ["Ge", 0.625, 0.625, 0.3052], ["Ge", 0.875, 0.875, 0.3052], ["Ge", 0.0, 0.0, 0.2616], ["Ge", 0.25, 0.25, 0.2616], ["Ge", 0.0, 0.5, 0.2616], ["Ge", 0.25, 0.75, 0.2616], ["Ge", 0.5, 0.0, 0.2616], ["Ge", 0.75, 0.25, 0.2616], ["Ge", 0.5, 0.5, 0.2616], ["Ge", 0.75, 0.75, 0.2616], ["Ge", 0.125, 0.375, 0.218], ["Ge", 0.375, 0.125, 0.218], ["Ge", 0.125, 0.875, 0.218], ["Ge", 0.375, 0.625, 0.218], ["Ge", 0.625, 0.375, 0.218], ["Ge", 0.875, 0.125, 0.218], ["Ge", 0.625, 0.875, 0.218], ["Ge", 0.875, 0.625, 0.218], ["Ge", 0.0, 0.25, 0.1744], ["Ge", 0.25, 0.0, 0.1744], ["Ge", 0.0, 0.75, 0.1744], ["Ge", 0.25, 0.5, 0.1744], ["Ge", 0.5, 0.25, 0.1744], ["Ge", 0.75, 0.0, 0.1744], ["Ge", 0.5, 0.75, 0.1744], ["Ge", 0.75, 0.5, 0.1744], ["Ge", 0.125, 0.125, 0.1308], ["Ge", 0.375, 0.375, 0.1308], ["Ge", 0.125, 0.625, 0.1308], ["Ge", 0.375, 0.875, 0.1308], ["Ge", 0.625, 0.125, 0.1308], ["Ge", 0.875, 0.375, 0.1308], ["Ge", 0.625, 0.625, 0.1308], ["Ge", 0.875, 0.875, 0.1308], ["Ge", 0.9967, 0.0032, 0.0865], ["Ge", 0.2503, 0.2493, 0.0874], ["Ge", 0.9973, 0.5041, 0.0907], ["Ge", 0.2531, 0.7424, 0.0885], ["Ge", 0.4991, 0.0019, 0.0878], ["Ge", 0.7514, 0.2483, 0.0879], ["Ge", 0.4994, 0.4997, 0.0859], ["Ge", 0.744, 0.7564, 0.0869], ["Ge", 0.1166, 0.3752, 0.0494], ["Ge", 0.3778, 0.1265, 0.0445], ["Ge", 0.1261, 0.8707, 0.0496], ["Ge", 0.3684, 0.6166, 0.0415], ["Ge", 0.6315, 0.3759, 0.0456], ["Ge", 0.8693, 0.1258, 0.0414], ["Ge", 0.6142, 0.8758, 0.042], ["Ge", 0.8764, 0.6316, 0.049], ["Ge", 0.9717, 0.2852, 0.0044], ["Ge", 0.2614, 0.9794, 0.0084], ["Ge", 0.0126, 0.7401, 0.0057], ["Ge", 0.2172, 0.5027, 0.0017], ["Ge", 0.5196, 0.2394, 0.0033], ["Ge", 0.7225, 0.0187, 0.999], ["Ge", 0.4641, 0.7699, 0.9998], ["Ge", 0.7683, 0.4989, 0.0069], ["O", 0.9755, 0.7051, 0.871], ["O", 0.5189, 0.9148, 0.6523], ["Si", 0.3619, 0.7887, 0.778], ["O", 0.3455, 0.1422, 0.7323], ["O", 0.1444, 0.1496, 0.5712], ["O", 0.4368, 0.9796, 0.4866], ["Ho", 0.4305, 0.0336, 0.6063], ["Ho", 0.1287, 0.5694, 0.5309], ["Ho", 0.6564, 0.1279, 0.5382], ["O", 0.358, 0.8799, 0.98], ["O", 0.2325, 0.6901, 0.8871], ["O", 0.5429, 0.5258, 0.8086], ["O", 0.7653, 0.8218, 0.4928], ["Ho", 0.7551, 0.4569, 0.5093], ["O", 0.6864, 0.3028, 0.7868], ["O", 0.7653, 0.969, 0.95], ["O", 0.7476, 0.7608, 0.5983], ["Ho", 0.5781, 0.9147, 0.8224], ["O", 0.4248, 0.4531, 0.8959], ["Ho", 0.3572, 0.1043, 0.8548], ["O", 0.4729, 0.2098, 0.8949], ["N", 0.5076, 0.6986, 0.8639], ["Ho", 0.3524, 0.5685, 0.8477], ["O", 0.1194, 0.8921, 0.6155], ["O", 0.0538, 0.7823, 0.706], ["Ho", 0.8345, 0.2455, 0.6532], ["N", 0.7214, 0.5688, 0.8644], ["O", 0.9715, 0.7656, 0.9541], ["Si", 0.6521, 0.6548, 0.5968], ["O", 0.733, 0.9983, 0.7762], ["Si", 0.1108, 0.8393, 0.747], ["O", 0.0597, 0.7998, 0.7912], ["O", 0.0119, 0.5651, 0.7693], ["O", 0.175, 0.2437, 0.8969], ["O", 0.9792, 0.9595, 0.8778], ["O", 0.8938, 0.4153, 0.822], ["Ho", 0.3848, 0.8122, 0.6808], ["O", 0.7701, 0.1823, 0.8699], ["Ho", 0.6418, 0.0839, 0.9055], ["N", 0.2007, 0.4482, 0.9511], ["Si", 0.8845, 0.5098, 0.6016], ["O", 0.4834, 0.8411, 0.7593], ["Ho", 0.4629, 0.828, 0.5297], ["O", 0.5342, 0.6788, 0.5696], ["Ho", 0.1616, 0.2583, 0.6252], ["O", 0.4493, 0.3243, 0.9649], ["Si", 0.3215, 0.4858, 0.7026], ["N", 0.734, 0.5225, 0.5843], ["O", 0.2943, 0.27, 0.4896], ["Si", 0.6215, 0.6431, 0.8341], ["Ho", 0.6946, 0.5198, 0.6884], ["O", 0.0927, 0.9803, 0.7424], ["O", 0.77, 0.1154, 0.6047], ["O", 0.774, 0.2846, 0.4849], ["O", 0.3435, 0.1749, 0.6452], ["O", 0.6201, 0.1327, 0.7186], ["Ho", 0.7233, 0.365, 0.8492], ["N", 0.3177, 0.9202, 0.5651], ["O", 0.3779, 0.6432, 0.7803], ["Ho", 0.3805, 0.5627, 0.6157], ["Ho", 0.8672, 0.3098, 0.7613], ["O", 0.7283, 0.9418, 0.8666], ["Ho", 0.5126, 0.2234, 0.7601], ["O", 0.6201, 0.1208, 0.4637], ["O", 0.672, 0.3143, 0.5583], ["O", 0.9042, 0.9247, 0.6316], ["Ho", 0.0788, 0.3212, 0.8369], ["O", 0.2775, 0.9739, 0.6765], ["O", 0.8251, 0.044, 0.5212], ["Ho", 0.8793, 0.6177, 0.8192], ["Ho", 0.9542, 0.0595, 0.5795], ["O", 0.677, 0.3631, 0.643], ["Ho", 0.3898, 0.8228, 0.902], ["Ho", 0.2709, 0.086, 0.5229], ["Si", 0.2956, 0.1137, 0.6868], ["O", 0.0382, 0.2522, 0.9558], ["O", 0.9807, 0.1752, 0.8047], ["O", 0.1595, 0.166, 0.6898], ["Ho", 0.8506, 0.8349, 0.9042], ["O", 0.9554, 0.4902, 0.4898], ["O", 0.5382, 0.4311, 0.4922], ["Si", 0.1281, 0.4822, 0.7695], ["O", 0.9994, 0.1526, 0.6379], ["Ho", 0.0543, 0.983, 0.6711], ["Ho", 0.9596, 0.765, 0.5975], ["Ho", 0.1277, 0.8325, 0.8512], ["Si", 0.6422, 0.4004, 0.5963], ["O", 0.1484, 0.726, 0.5664], ["Ho", 0.9748, 0.5988, 0.703], ["O", 0.4961, 0.7221, 0.9501], ["N", 0.1418, 0.1014, 0.466], ["O", 0.503, 0.4288, 0.5933], ["O", 0.2298, 0.1968, 0.8178], ["Si", 0.8695, 0.9152, 0.5054], ["O", 0.0825, 0.3463, 0.7648], ["O", 0.5837, 0.9707, 0.5697], ["O", 0.1943, 0.5191, 0.7272], ["O", 0.6165, 0.1304, 0.9782], ["O", 0.6263, 0.3719, 0.9137], ["N", 0.7027, 0.7389, 0.8057], ["Si", 0.4824, 0.5467, 0.7618], ["O", 0.9453, 0.8777, 0.5457], ["O", 0.1369, 0.6136, 0.4623], ["Ho", 0.4125, 0.3563, 0.5349], ["O", 0.7115, 0.5899, 0.9697], ["O", 0.5802, 0.6127, 0.7345], ["Si", 0.735, 0.0546, 0.7281], ["O", 0.3231, 0.8403, 0.8222], ["O", 0.4342, 0.1715, 0.5548], ["O", 0.7399, 0.9367, 0.6997], ["N", 0.6675, 0.6076, 0.4683], ["O", 0.9633, 0.5737, 0.5669], ["O", 0.2564, 0.8101, 0.7445], ["O", 0.2342, 0.9673, 0.8882], ["O", 0.282, 0.4216, 0.6599], ["O", 0.3727, 0.6123, 0.6862], ["Si", 0.1207, 0.3454, 0.9276], ["O", 0.9604, 0.9166, 0.4675], ["Si", 0.2267, 0.827, 0.5901], ["Ho", 0.7047, 0.9342, 0.6273], ["O", 0.2708, 0.475, 0.5636], ["O", 0.4966, 0.0929, 0.8101], ["Ho", 0.0833, 0.6074, 0.9201], ["O", 0.04, 0.426, 0.8965], ["N", 0.4191, 0.4279, 0.7395], ["O", 0.8071, 0.655, 0.7198], ["O", 0.1242, 0.6338, 0.9902], ["O", 0.9291, 0.379, 0.6133], ["O", 0.8553, 0.4106, 0.7049], ["Ho", 0.683, 0.7828, 0.7397], ["Ho", 0.5959, 0.573, 0.9177], ["O", 0.1607, 0.0438, 0.976], ["O", 0.1917, 0.4854, 0.8147], ["O", 0.3233, 0.7311, 0.4939], ["O", 0.3074, 0.749, 0.6229], ["Ho", 0.1514, 0.1584, 0.7602], ["O", 0.4942, 0.97, 0.8838], ["O", 0.5993, 0.6253, 0.6429], ["Si", 0.4876, 0.337, 0.9158], ["Ho", 0.0989, 0.0724, 0.9173], ["Ho", 0.852, 0.0549, 0.8293], ["O", 0.8486, 0.1435, 0.7198], ["O", 0.8765, 0.3989, 0.9866], ["O", 0.9014, 0.5997, 0.6409]]}, "structure_after_r2scan": {"lattice_angstrom": [[11.361, 0.0, 0.0], [0.0, 11.361, 0.0], [0.0, 0.0, 32.576]], "sites_fractional": [["Ge", 0.0298, 0.0165, 0.4314], ["Ge", 0.2187, 0.2229, 0.4401], ["Ge", 0.0236, 0.5301, 0.4324], ["Ge", 0.2553, 0.7267, 0.4383], ["Ge", 0.5254, 0.0281, 0.4378], ["Ge", 0.7376, 0.2385, 0.4334], ["Ge", 0.5442, 0.5123, 0.4402], ["Ge", 0.7304, 0.7302, 0.442], ["Ge", 0.1262, 0.3733, 0.3945], ["Ge", 0.3751, 0.1327, 0.3957], ["Ge", 0.1391, 0.8696, 0.3935], ["Ge", 0.392, 0.6166, 0.3956], ["Ge", 0.6293, 0.3757, 0.3902], ["Ge", 0.8813, 0.125, 0.3925], ["Ge", 0.6257, 0.8736, 0.3961], ["Ge", 0.8796, 0.6438, 0.3934], ["Ge", 0.9997, 0.2536, 0.3487], ["Ge", 0.2573, 0.0015, 0.3499], ["Ge", 0.007, 0.7569, 0.3481], ["Ge", 0.2561, 0.4987, 0.3507], ["Ge", 0.4997, 0.2518, 0.3488], ["Ge", 0.7523, 0.9979, 0.3502], ["Ge", 0.5003, 0.7516, 0.3499], ["Ge", 0.7571, 0.5052, 0.3496], ["Ge", 0.125, 0.125, 0.3052], ["Ge", 0.375, 0.375, 0.3052], ["Ge", 0.125, 0.625, 0.3052], ["Ge", 0.375, 0.875, 0.3052], ["Ge", 0.625, 0.125, 0.3052], ["Ge", 0.875, 0.375, 0.3052], ["Ge", 0.625, 0.625, 0.3052], ["Ge", 0.875, 0.875, 0.3052], ["Ge", 0.0, 0.0, 0.2616], ["Ge", 0.25, 0.25, 0.2616], ["Ge", 0.0, 0.5, 0.2616], ["Ge", 0.25, 0.75, 0.2616], ["Ge", 0.5, 0.0, 0.2616], ["Ge", 0.75, 0.25, 0.2616], ["Ge", 0.5, 0.5, 0.2616], ["Ge", 0.75, 0.75, 0.2616], ["Ge", 0.125, 0.375, 0.218], ["Ge", 0.375, 0.125, 0.218], ["Ge", 0.125, 0.875, 0.218], ["Ge", 0.375, 0.625, 0.218], ["Ge", 0.625, 0.375, 0.218], ["Ge", 0.875, 0.125, 0.218], ["Ge", 0.625, 0.875, 0.218], ["Ge", 0.875, 0.625, 0.218], ["Ge", 0.0, 0.25, 0.1744], ["Ge", 0.25, 0.0, 0.1744], ["Ge", 0.0, 0.75, 0.1744], ["Ge", 0.25, 0.5, 0.1744], ["Ge", 0.5, 0.25, 0.1744], ["Ge", 0.75, 0.0, 0.1744], ["Ge", 0.5, 0.75, 0.1744], ["Ge", 0.75, 0.5, 0.1744], ["Ge", 0.125, 0.125, 0.1308], ["Ge", 0.375, 0.375, 0.1308], ["Ge", 0.125, 0.625, 0.1308], ["Ge", 0.375, 0.875, 0.1308], ["Ge", 0.625, 0.125, 0.1308], ["Ge", 0.875, 0.375, 0.1308], ["Ge", 0.625, 0.625, 0.1308], ["Ge", 0.875, 0.875, 0.1308], ["Ge", 0.9956, 0.0037, 0.0855], ["Ge", 0.2491, 0.2495, 0.0863], ["Ge", 0.9964, 0.5046, 0.0889], ["Ge", 0.2506, 0.7431, 0.087], ["Ge", 0.4987, 0.001, 0.0863], ["Ge", 0.7485, 0.2507, 0.086], ["Ge", 0.4977, 0.5005, 0.0843], ["Ge", 0.744, 0.7558, 0.0856], ["Ge", 0.1157, 0.3755, 0.0461], ["Ge", 0.3742, 0.124, 0.0418], ["Ge", 0.1234, 0.8711, 0.0465], ["Ge", 0.3638, 0.6159, 0.0377], ["Ge", 0.6274, 0.3767, 0.041], ["Ge", 0.8663, 0.1265, 0.0381], ["Ge", 0.6122, 0.8744, 0.0384], ["Ge", 0.8728, 0.6298, 0.0451], ["Ge", 0.9687, 0.2864, 0.0007], ["Ge", 0.2589, 0.9774, 0.0038], ["Ge", 0.0109, 0.7398, 0.0016], ["Ge", 0.2103, 0.5026, 0.9963], ["Ge", 0.5128, 0.2368, 0.9989], ["Ge", 0.7162, 0.0209, 0.9947], ["Ge", 0.4604, 0.7685, 0.9947], ["Ge", 0.7656, 0.4982, 0.0005], ["O", 0.9575, 0.7041, 0.8673], ["O", 0.4932, 0.9096, 0.6489], ["Si", 0.3384, 0.7881, 0.7722], ["O", 0.3217, 0.1455, 0.725], ["O", 0.104, 0.1619, 0.5677], ["O", 0.4934, 0.9849, 0.4884], ["Ho", 0.4015, 0.0335, 0.6044], ["Ho", 0.1128, 0.5676, 0.5254], ["Ho", 0.6127, 0.1168, 0.5328], ["O", 0.3547, 0.8781, 0.9745], ["O", 0.2175, 0.6878, 0.8816], ["O", 0.5138, 0.5224, 0.8021], ["O", 0.7603, 0.8097, 0.4893], ["Ho", 0.783, 0.4752, 0.5059], ["O", 0.6634, 0.3028, 0.7806], ["O", 0.7566, 0.9716, 0.9448], ["O", 0.7291, 0.7569, 0.596], ["Ho", 0.5645, 0.9089, 0.8172], ["O", 0.4128, 0.4477, 0.8896], ["Ho", 0.342, 0.1003, 0.8488], ["O", 0.463, 0.2073, 0.8862], ["N", 0.4864, 0.6967, 0.8567], ["Ho", 0.3339, 0.5658, 0.8432], ["O", 0.0975, 0.8795, 0.6132], ["O", 0.0254, 0.7808, 0.7024], ["Ho", 0.8054, 0.2431, 0.651], ["N", 0.696, 0.5587, 0.8565], ["O", 0.9672, 0.7677, 0.9499], ["Si", 0.6331, 0.6507, 0.5922], ["O", 0.7149, 0.9985, 0.7726], ["Si", 0.089, 0.8401, 0.742], ["O", 0.0447, 0.8034, 0.7871], ["O", 0.9773, 0.5626, 0.7637], ["O", 0.1611, 0.242, 0.8905], ["O", 0.968, 0.9605, 0.8732], ["O", 0.8728, 0.4082, 0.8181], ["Ho", 0.3549, 0.8112, 0.6745], ["O", 0.7478, 0.1737, 0.8622], ["Ho", 0.6279, 0.0761, 0.9004], ["N", 0.1899, 0.4491, 0.9451], ["Si", 0.8699, 0.5042, 0.5966], ["O", 0.4623, 0.8373, 0.7544], ["Ho", 0.4483, 0.8361, 0.529], ["O", 0.5238, 0.681, 0.5619], ["Ho", 0.122, 0.2645, 0.6232], ["O", 0.4376, 0.3122, 0.9587], ["Si", 0.2892, 0.4874, 0.6966], ["N", 0.7178, 0.518, 0.5809], ["O", 0.2709, 0.2731, 0.4883], ["Si", 0.5981, 0.6365, 0.827], ["Ho", 0.6547, 0.5102, 0.6835], ["O", 0.0716, 0.9808, 0.7354], ["O", 0.7392, 0.1129, 0.6035], ["O", 0.7883, 0.3133, 0.4761], ["O", 0.3089, 0.1804, 0.638], ["O", 0.5971, 0.1302, 0.7141], ["Ho", 0.7025, 0.3569, 0.8434], ["N", 0.2887, 0.928, 0.5602], ["O", 0.3496, 0.6422, 0.7749], ["Ho", 0.3597, 0.5601, 0.6108], ["Ho", 0.8445, 0.3105, 0.7567], ["O", 0.7159, 0.9339, 0.8618], ["Ho", 0.4878, 0.2171, 0.7552], ["O", 0.6258, 0.1426, 0.4562], ["O", 0.6429, 0.3072, 0.5507], ["O", 0.8812, 0.9261, 0.6248], ["Ho", 0.0619, 0.3188, 0.8315], ["O", 0.2553, 0.9779, 0.6679], ["O", 0.7872, 0.0395, 0.5175], ["Ho", 0.8571, 0.611, 0.8183], ["Ho", 0.9132, 0.0661, 0.5764], ["O", 0.652, 0.3564, 0.6363], ["Ho", 0.3778, 0.8192, 0.8975], ["Ho", 0.2315, 0.1011, 0.525], ["Si", 0.2677, 0.1177, 0.6803], ["O", 0.0322, 0.2498, 0.9512], ["O", 0.9617, 0.1739, 0.7991], ["O", 0.1308, 0.1656, 0.6849], ["Ho", 0.8442, 0.8399, 0.9018], ["O", 0.9652, 0.4973, 0.481], ["O", 0.4883, 0.4355, 0.4819], ["Si", 0.0978, 0.4841, 0.7641], ["O", 0.968, 0.1493, 0.6348], ["Ho", 0.0298, 0.9817, 0.6655], ["Ho", 0.9382, 0.7697, 0.592], ["Ho", 0.1137, 0.8299, 0.847], ["Si", 0.6223, 0.395, 0.5891], ["O", 0.1244, 0.7276, 0.5587], ["Ho", 0.9401, 0.6022, 0.6975], ["O", 0.4903, 0.7204, 0.9443], ["N", 0.1336, 0.1001, 0.4616], ["O", 0.4846, 0.4324, 0.5868], ["O", 0.2137, 0.1943, 0.8111], ["Si", 0.849, 0.9186, 0.5014], ["O", 0.0572, 0.3459, 0.7592], ["O", 0.5559, 0.9683, 0.5701], ["O", 0.1628, 0.5218, 0.7215], ["O", 0.6077, 0.1278, 0.9725], ["O", 0.6138, 0.3679, 0.9087], ["N", 0.6818, 0.7288, 0.7977], ["Si", 0.4516, 0.5451, 0.756], ["O", 0.9301, 0.889, 0.5411], ["O", 0.1436, 0.6194, 0.4569], ["Ho", 0.3955, 0.3591, 0.5307], ["O", 0.7134, 0.5807, 0.9597], ["O", 0.5492, 0.611, 0.7284], ["Si", 0.7131, 0.0535, 0.7247], ["O", 0.2977, 0.8406, 0.8159], ["O", 0.4074, 0.1678, 0.5506], ["O", 0.7176, 0.9364, 0.6957], ["N", 0.6714, 0.5927, 0.4622], ["O", 0.9337, 0.5528, 0.5549], ["O", 0.2351, 0.8119, 0.7374], ["O", 0.2218, 0.9662, 0.8817], ["O", 0.2488, 0.4233, 0.6537], ["O", 0.3415, 0.6126, 0.6792], ["Si", 0.1105, 0.3443, 0.9223], ["O", 0.9323, 0.9304, 0.4616], ["Si", 0.2039, 0.8259, 0.5843], ["Ho", 0.6787, 0.9314, 0.6249], ["O", 0.2561, 0.4817, 0.5572], ["O", 0.4748, 0.0836, 0.8026], ["Ho", 0.0706, 0.606, 0.9158], ["O", 0.0302, 0.425, 0.8907], ["N", 0.3898, 0.429, 0.7319], ["O", 0.767, 0.6558, 0.7027], ["O", 0.1203, 0.6346, 0.984], ["O", 0.9097, 0.3723, 0.6098], ["O", 0.8232, 0.4107, 0.6999], ["Ho", 0.6537, 0.7771, 0.7329], ["Ho", 0.5841, 0.5668, 0.9121], ["O", 0.1631, 0.0368, 0.9684], ["O", 0.1647, 0.4869, 0.8087], ["O", 0.3278, 0.7637, 0.4831], ["O", 0.2933, 0.7473, 0.6138], ["Ho", 0.1268, 0.1584, 0.755], ["O", 0.4803, 0.9653, 0.8769], ["O", 0.5698, 0.6173, 0.6362], ["Si", 0.4755, 0.3314, 0.9101], ["Ho", 0.0912, 0.0712, 0.9124], ["Ho", 0.8378, 0.0492, 0.8247], ["O", 0.8238, 0.1456, 0.7157], ["O", 0.8766, 0.3997, 0.9808], ["O", 0.9129, 0.5996, 0.6311]]}, "definitions": "The barrier for holes is the channel's valence edge less the insulator's, and that for electrons is the insulator's conduction edge less the channel's. By our own rule, the glass's valence edge passes over one filled level for every 20 anions, which in oxides usually puts it 0.2 to 0.7 eV under the highest, and with nitrogen can put it further. Its conduction edge passes over up to as many empty levels that are spread over fewer than ten atoms.", "run_times": ["r²SCAN and HSE06 on the channel's crystal in our DFT code (8 atoms): 44 s on 16 vCPUs (Intel Xeon).", "melt, quench and vibrations of the glass with PET-MAD, 6 runs (103 atoms): 984 to 1,941 s each on 4 vCPUs (AMD EPYC, Intel Xeon).", "r²SCAN relaxation of the glass in our DFT code, 6 runs (103 atoms): 131 to 362 s each on 16 vCPUs (AMD EPYC, Intel Xeon).", "levels of the glass in our DFT code, once with HSE06 and twice with dielectric-dependent PBE0, 6 runs (103 atoms): 192 to 350 s each on 16 vCPUs (AMD EPYC, Intel Xeon).", "melt and quench of the insulator on the channel with PET-MAD, 10 runs (232 atoms): 513 to 1,157 s each on 16 vCPUs (AMD EPYC, Intel Xeon).", "r²SCAN relaxation of the stack in our DFT code, 10 runs (232 atoms): 349 to 1,801 s each on 16 vCPUs (AMD EPYC, Intel Xeon)."]}